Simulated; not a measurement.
{"formula": "K2GeSe3", "space_group": "C2/m", "property": "spin–orbit splittings at the band edges", "method": {"name": "r²SCAN with spin–orbit coupling", "program": "dft", "known_error": "In our tests on 11 semiconductors with no atom heavier than tellurium, r²SCAN's split-off energies were typically 5% under the measured ones (in Carrier and Wei, arXiv:cond-mat/0403409), while its gaps are usually too narrow, and its spin splittings have had only one test against measurement (Sakano et al., arXiv:1205.3005)."}, "notes": ["The bands, and so the gap, were made self-consistent with spin–orbit coupling, with no atom moved.", "The crystal has an inversion, which with time reversal keeps every level twofold, so no band's spins are split.", "Coordinates of k are in the reciprocal axes of the conventional cell.", "The remaining notes are on the crystal's structure and ground state.", "The gap in r²SCAN+rVV10 is typically 20 to 30% too narrow, by our tests."], "caution": "The crystal's structure or ground state is in some doubt; see the notes after the results.", "values": {"r²SCAN_gap_without_the_coupling_eV": 1.69, "r²SCAN_gap_with_the_coupling_eV": 1.67, "valence_top_at": "near k = (0.17, 0, −0.08)", "conduction_bottom_at": "zone-boundary point k = (1, 0, −0.5)", "valence_spin_splitting_meV": 0, "valence_spin_splitting_coefficient_α_eV_Å": 0, "conduction_spin_splitting_meV": 0, "conduction_spin_splitting_coefficient_α_eV_Å": 0}, "structure": {"cell": {"a": 13.524, "b": 6.93, "c": 9.638, "beta": 124.47}, "sites": [["K", "4i", 0.0885, 0, 0.3743], ["K", "4i", 0.3165, 0, 0.183], ["Ge", "4i", 0.3757, 0, 0.8098], ["Se", "4g", 0, 0.2422, 0], ["Se", "4i", 0.1928, 0, 0.7748], ["Se", "4i", 0.3837, 0, 0.5778]], "relaxed_in": "r²SCAN+rVV10", "starting_structure": "a guess, made by putting other elements into another crystal's structure, and relaxing or resizing it with learned potentials"}, "ground_state": {"method": "r²SCAN+rVV10", "program": "dft", "energy_above_hull_meV_per_atom": 5, "magnetic_order": "none"}, "notes_on_the_results": {"notes": ["Without the coupling, neither edge is a threefold level that lies clear of the other bands, so no split-off energy is given.", "The remaining notes are on the crystal's structure and ground state.", "The crystal lies 5 meV per atom above another structure of this formula, one from the Materials Project in space group P-1."]}, "run_times": {"this_property": ["r²SCAN single point, 2 runs (12 atoms): 13 s (30 k-points) and 32 s (108 k-points) on 4 vCPUs (Intel Xeon).", "r²SCAN single point with band energies (12 atoms, 30 k-points, bands at 62 k-points): 16 s on 16 vCPUs (Intel Xeon).", "r²SCAN single point with band energies, 2 runs (12 atoms, 30 k-points, bands at 11 k-points): 16 to 18 s each on 4 vCPUs (Intel Xeon).", "r²SCAN+SOC single point with band energies (12 atoms, 30 k-points, with a search for the band edges over many further k-points): 29 s on 16 vCPUs (Intel Xeon).", "Together these used 17 vCPU-minutes."]}}